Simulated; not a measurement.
{"formula": "Cu3Sn", "space_group": "Cmcm", "property": "optical response and colour of a metal", "method": {"name": "r²SCAN", "program": "dft", "known_error": "In our tests on 21 metals, its reflectance near 633 nm missed the measured one by 4 percentage points in the median, but by 19 to 28 in copper, TiN and AuAl₂, and in an earlier test by 38 in VN."}, "notes": ["The spectrum is that of independent particles, without local fields or spin–orbit coupling. The free electrons' damping isn't calculated, but taken as 0.1 eV. The transitions between bands are smeared by 0.1 eV, and their lifetimes, which would smooth peaks and dips, are left out.", "A reflectance is a flat surface's at normal incidence, and the colour is that of its mirror reflection in daylight. They and ε are means over polarisations. The film is free-standing and has that mean ε, and the sunlight is AM1.5G. The sphere is far smaller than the wavelength, and a value for a range is a mean over photon energy. The dip is the lowest clear local minimum from 390 to 750 nm, and its place is only rough.", "r²SCAN puts the filled d bands of Cu too high, so any transitions from them begin too low, in a true metal by some tenths of an eV.", "The lowest plasmon is taken as the first energy at which ε₁ rises through zero with an ε₂ under 2, or under 5 if that zero is sharp. The strongest peak of energy loss can lie far higher. Over 8 eV ε₁ often grazes zero, so the plasmon can be many eV wide, and another zero could have counted. Its energy hasn't been tested against measurement.", "The remaining notes are on the crystal's structure and ground state.", "r²SCAN puts grey tin, the reference for Sn, about 0.1 eV per atom too far below white tin, the metal (against the real difference in Mehl et al., arXiv:2010.07168). So a metal's formation energy can be about 0.1 eV too high for each Sn atom, as our fit to measured intermetallics also finds, with a wide scatter. That changes its energy above the hull only where elemental Sn is a competing phase."], "structure": {"cell": {"a": 5.465, "b": 38.391, "c": 4.28}, "sites": [["Cu", "4c", 0, 0.0376, 0.25], ["Cu", "4c", 0, 0.1617, 0.25], ["Cu", "4c", 0, 0.2872, 0.25], ["Cu", "4c", 0, 0.4131, 0.25], ["Cu", "8g", 0.2373, 0.9805, 0.25], ["Cu", "8g", 0.2441, 0.6055, 0.25], ["Cu", "8g", 0.2463, 0.7307, 0.25], ["Cu", "8g", 0.2484, 0.8557, 0.25], ["Sn", "4c", 0, 0.5426, 0.25], ["Sn", "4c", 0, 0.6681, 0.25], ["Sn", "4c", 0, 0.793, 0.25], ["Sn", "4c", 0, 0.9171, 0.25]], "relaxed_in": "r²SCAN", "starting_structure": "a measured one from the Crystallography Open Database"}, "values": {"unscreened_plasma_energy_of_free_electrons_eV": 6.6, "least_unscreened_plasma_energy_over_polarisations_eV": 6.07, "polarisation_of_plasmon_and_onset": "along c", "lowest_plasmon_eV": 15.04, "interband_onset_eV": null, "reflectance_percent": {"450 nm": 61, "550 nm": 56, "633 nm": 50, "650 nm": 50}, "permittivity_at_633_nm": {"ε1": -0.32, "ε2": 16}, "dip_in_reflectance": {"wavelength_nm": 650, "reflectance_percent": 50}, "interband_ε2": {"0.5 eV": 70, "0.75 eV": 30, "1 eV": 14, "1.25 eV": 8.7, "1.5 eV": 8.8, "2 eV": 17, "3 eV": 14, "5 eV": 7.0}, "plasmonic_quality_−ε1/ε2_at_633_nm": 0.02, "colour_CIELAB": {"L*": 79, "a*": -2, "b*": -5, "C*": 6}, "sunlight_absorbed_by_an_opaque_piece_percent": 30, "daylight_through_a_10_nm_film_percent": 22, "width_of_hyperbolic_range_eV": 0.0, "absorption_of_a_small_sphere_in_water_um2_per_um3": {"400 to 700 nm": 14, "700 to 1350 nm": 5.6}, "mean_interband_ε2_from_800_to_2500_nm": 21}, "ground_state": {"method": "r²SCAN", "program": "dft", "energy_above_hull_meV_per_atom": 30, "magnetic_order": "none"}, "notes_on_the_results": {"notes": ["The free electrons' plasma energy is 6.60 eV (6.6 along a, 6.1 along b and 7.1 along c). The plasmon is given for light polarised along c, where the crystal conducts best. With the transitions between bands, the lowest plasmon lies at 15.04 eV, where that polarisation's ε₁ rises through zero and ε₂, with the free electrons' part, is 0.86.", "Up to 8 eV, the mean ε₂ of the transitions between bands has a local peak of 21 at 2.3 eV. For light polarised along c, the ε₂ of the transitions between bands is already over 1 at 0.3 eV, the lowest energy that is looked at, so no onset is given. A clear window, in which it stays under 1 just above the plasmon, is looked for only where the plasmon lies under 5 eV.", "At 633 nm, by axis, ε is 1.0 + 14i along a, 0.05 + 20i along b and −2.0 + 15i along c. Depending on the polarisation, it reflects 46% along a, 53% along b and 52% along c, a contrast of 8 points by the unrounded values.", "Between 0.5 and 5 eV, a small sphere of it in water absorbs with its most prominent peak at 1.77 eV, where its cross-section for each volume is 15 μm² per μm³ and ε is −4.3 + 10i for the polarisation that absorbs most. By 5 eV that cross-section has risen further, to 74. The sphere's plasmon needs ε₁ near −3.5 and a small ε₂.", "From 1.92 eV to 2.37 eV, ε₁ is negative for one polarisation and positive for another. But to count as hyperbolic it has to be larger in size than ε₂ in both, and no such range is 0.05 eV wide. Within that stretch it comes nearest at 2.01 eV, where ε is 1.6 + 15i along a, 0.29 + 21i along b and −1.7 + 16i along c."]}, "run_times": {"this_property": ["r²SCAN single point with independent-particle optics (32 atoms, 144 k-points, 138 empty bands): 1.9 h on 16 vCPUs (AMD EPYC)."]}}